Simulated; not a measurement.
{"formula": "Mg2MnWO6", "space_group": "R3", "property": "surface energy and band edges", "of": {"face": "(1 1 -2 6)", "terminations": ["Mg2O2, with O at 0.19 Å beneath it as cut", "MnO, with WO2 at 0.13 Å beneath it as cut"]}, "method": {"name": "r²SCAN+U (U = 1.7 eV on Mn and 3 eV on W) on a slab", "program": "dft"}, "notes": ["The slab's two sides differ, so its energy and stress are their means, and any pair of numbers is in the order of the terminations.", "With a U, the d or f electrons at a face may have several states, and no other was sought.", "The slab is bare and stoichiometric. A learned potential (PET-OMat) chose its cut.", "The values leave out spin–orbit coupling.", "The remaining notes are on the crystal's structure and ground state.", "In our tests on oxides of divalent Mn or Ni, the gap in r²SCAN with a U was mostly too narrow, by up to 1.8 eV.", "With spin–orbit coupling a gap in r²SCAN+U is usually too narrow, so it needn't be nearer the real one than the gap without.", "r²SCAN+U can choose the wrong magnetic order, or give one to a crystal that really has none."], "caution": "Some of these results are doubtful; see the notes after them.", "values": {"mean_surface_energy_J_per_m2": null, "ionisation_energy_eV": null, "electron_affinity_eV": null}, "structure": {"cell": {"a": 5.182, "c": 14.025}, "sites": [["Mg", "3a", 0, 0, 0], ["Mg", "3a", 0, 0, 0.4999], ["Mn", "3a", 0, 0, 0.2167], ["W", "3a", 0, 0, 0.7035], ["O", "9b", 0.0035, 0.6424, 0.4338], ["O", "9b", 0.0077, 0.291, 0.6093]], "relaxed_in": "r²SCAN+U (U = 1.7 eV on Mn and 3 eV on W)", "starting_structure": "a calculated one from the Materials Project", "slab": {"atoms": 180, "thickness_A": 15.6, "surface_cell": {"a": 8.98, "b": 14.28, "gamma": 102.1}}}, "ground_state": {"method": "r²SCAN+U", "program": "dft", "energy_above_hull_meV_per_atom": 17, "magnetic_order": "antiferromagnetic"}, "notes_on_the_results": {"notes": ["As cut, the slab has an electric field inside, from a polar cut or from charge that passes between its sides, and it wasn't relaxed. Another termination of this face needn't have one. Such a field tilts a slab's levels, and makes its energy depend on its thickness. So its figures are unreliable, and none is given as a value.", "The cut breaks 9.6 Mg–O (2.00 to 2.19 Å), 6.4 Mn–O (2.06 to 2.34 Å) and 3.2 W–O (1.88 to 1.99 Å) bonds per nm², for the two new faces together."], "on_the_method": {"known_error": "None applies, since it gives no value."}}, "run_times": {"this_property": ["The learned potential PET-OMat, first guess at the structure, which DFT may not use (20 atoms): 14 s on 4 vCPUs (AMD EPYC).", "The learned potential PET-OMat, screening and relaxations of candidate slabs, 10 runs: from 7 s (at most 96 atoms) to 9.3 min (at most 200 atoms, 7 faces) on 16 vCPUs, summing to 24 min.", "r²SCAN+U single point, 21 runs (spin-polarised): from 17 s (20 atoms, 84 k-points) to 11 min (120 atoms, 44 k-points, cell with vacuum) on 16 vCPUs, summing to 77 min.", "r²SCAN+U single point, 4 runs (20 atoms, spin-polarised): from 34 s (56 k-points) to 45 s (72 k-points) on 4 vCPUs (Intel Xeon), summing to 2.5 min.", "r²SCAN+U single point, 3 runs (180 atoms, spin-polarised, cell with vacuum): from 13 min to 18 min (both of those: 28 k-points) on 32 vCPUs, summing to 44 min.", "r²SCAN+U relaxation in a fixed cell, 2 runs (spin-polarised, cell with vacuum): 5.1 min (120 atoms, 4 k-points, 6 steps) and 22 min (180 atoms, 6 k-points, 9 steps) on 16 vCPUs.", "r²SCAN+U single point with band energies (180 atoms, 8 k-points, bands at 17 k-points, spin-polarised, cell with vacuum): 12 min on 16 vCPUs (AMD EPYC).", "r²SCAN+U single point with band energies (20 atoms, 32 k-points, bands at 1 k-point, spin-polarised): 21 s on 4 vCPUs (Intel Xeon).", "HSE06 single point with band energies (20 atoms, 32 k-points, bands at 5 k-points, spin-polarised): 45 s on 16 vCPUs (AMD EPYC).", "HSE06 single point (120 atoms, 4 k-points, spin-polarised, cell with vacuum): 10 min on 16 vCPUs (AMD EPYC).", "Together these used 64 vCPU-hours.", "These runs were for 6 cuts of its faces together."]}}